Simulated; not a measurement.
{"formula": "TiAu2Zn", "space_group": "Fm-3m", "property": "surface energy and work function", "of": {"face": "(1 1 1)", "terminations": ["Zn, with Au at 0.92 Å beneath it as cut", "Au, with Ti at 0.92 Å beneath it as cut"]}, "method": {"name": "r²SCAN on a slab", "program": "dft", "known_error": "In our r²SCAN tests, work functions were 0.2 eV too low on average and up to 0.7 (37 faces of 16 crystals), and five elements' mean surface energies within 21% of measurement; compounds' are untested."}, "notes": ["The surface stress is rough: in our test on one face of a metal, it went from 0.8 to 1.9 N/m with the mesh and the thickness.", "The cut breaks 22.7 Au–Zn (2.76 Å), 17.0 Au–Au (3.19 Å), 17.0 Ti–Zn (3.19 Å) and 11.4 Ti–Au (2.76 Å) bonds per nm², for the two new faces together.", "The slab's two sides differ, so its energy and stress are their means, and any pair of numbers is in the order of the terminations.", "The slab is bare and stoichiometric. A learned potential (PET-OMat) chose its cut and starting positions, from which r²SCAN relaxed it, with its middle held. A reconstruction may have been missed, and no other thickness was tried.", "The values leave out spin–orbit coupling."], "values": {"mean_surface_energy_J_per_m2": 1.39, "work_function_eV": [4.53, 4.74], "mean_tensile_surface_stress_averaged_over_directions_N_per_m": 1.0, "outer_atoms_move_out_from_slab_middle_A": [{"Zn": -0.28}, {"Au": -0.31}]}, "structure": {"cell": {"a": 6.376}, "sites": [["Ti", "4a", 0, 0, 0], ["Au", "8c", 0.25, 0.25, 0.25], ["Zn", "4b", 0.5, 0.5, 0.5]], "relaxed_in": "r²SCAN", "starting_structure": "a calculated one from the Materials Project", "slab": {"atoms": 16, "thickness_A": 14.7, "surface_cell": {"a": 4.51, "b": 4.51, "gamma": 120.0}}}, "ground_state": {"method": "r²SCAN", "program": "dft", "energy_above_hull_meV_per_atom": 18, "magnetic_order": "none"}, "notes_on_the_results": {"notes": ["Another cut of this face gives 1.28 J/m²."]}, "run_times": {"this_property": ["The learned potential PET-OMat, first guess at the structure, which DFT may not use (4 atoms): 8 s on 4 vCPUs (Intel Xeon).", "The learned potential PET-OMat, screening and relaxations of candidate slabs, 3 runs (at most 112 atoms): from 26 s (1 face) to 86 s (8 faces) on 16 vCPUs, summing to 2.4 min.", "r²SCAN relaxation in a fixed cell, 5 runs (cell with vacuum): from 13 s (16 atoms, 64 k-points, 5 steps) to 46 s (40 atoms, 32 k-points, 6 steps) on 16 vCPUs (AMD EPYC), summing to 2.1 min.", "r²SCAN single point, 4 runs (cell with vacuum): from 19 s (20 atoms, 144 k-points) to 54 s (40 atoms, 72 k-points) on 16 vCPUs (AMD EPYC), summing to 2.1 min.", "r²SCAN single point, 6 runs: from 47 s (4 atoms, 3,024 k-points) to 2.2 min (8 atoms, 1,512 k-points) on 4 vCPUs (Intel Xeon), summing to 8.3 min.", "Together these used 2.3 vCPU-hours.", "These runs were for 5 cuts of its faces together."]}}